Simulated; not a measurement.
{"formula": "LuCo4B4", "space_group": "P4_2/nmc", "property": "Bader charges", "method": {"name": "r²SCAN, with Bader's analysis of the density", "program": "our DFT code", "known_error": "In our tests on over 100 crystals, our DFT code's and VASP's mean charges of an element differed by 0.01 e in the median, and by about 0.3 e at most, in perchlorates, where our DFT code's match a calculation with all the electrons."}, "notes": ["A Bader charge is not an oxidation state: in a salt it's usually smaller, and in an alloy it also counts how the atoms share the space.", "Our own script averages the atoms' charges, and gives any maximum of the density on a bond between two like atoms of a non-metal or metalloid to those atoms.", "Electrons between the atoms, as in an electride, count as an atom's unless the density has a maximum there.", "The remaining notes are on the crystal's structure and ground state.", "r²SCAN can give a metal moments that are too large, or that the real one lacks, and can choose the wrong order."], "caution": "The crystal's structure or ground state is in some doubt; see the notes after the results.", "values": {"mean_charges_e": {"Lu": 1.77, "Co": -0.02, "B": -0.42}, "mean_basin_volumes_Å3": {"Lu": 12.0, "Co": 10.1, "B": 8.0}}, "structure": {"origin_choice": 2, "cell": {"a": 4.963, "c": 6.867}, "sites": [["Lu", "2a", 0.75, 0.25, 0.75], ["Co", "8g", 0.25, 0.504, 0.6147], ["B", "8g", 0.25, 0.0739, 0.9098]], "relaxed_in": "r²SCAN", "starting_structure": "a calculated one from the Materials Project"}, "ground_state": {"method": "r²SCAN", "program": "our DFT code", "energy_above_hull_meV_per_atom": 0, "magnetic_order": "antiferromagnetic"}, "notes_on_the_results": {"notes": ["The remaining notes are on the crystal's structure and ground state.", "In its magnetic order, a distortion shifts atoms by up to 0.02 Å, which is averaged out in the structure that is given."]}, "run_times": {"this_property": ["Our DFT code, r²SCAN single point with Bader charges (36 atoms, 256 k-points, spin-polarised): 92 s on 16 vCPUs (AMD EPYC)."]}}